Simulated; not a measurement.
{"formula": "Cu3SbS4", "space_group": "P-43m", "property": "Bader charges", "method": {"name": "r²SCAN, with Bader's analysis of the density", "program": "our DFT code", "known_error": "In our tests on over 100 crystals, our DFT code's and VASP's mean charges of an element differed by 0.01 e in the median, and by about 0.3 e at most, in perchlorates, where our DFT code's match a calculation with all the electrons."}, "notes": ["A Bader charge is not an oxidation state: in a salt it's usually smaller, and in an alloy it also counts how the atoms share the space.", "Our own script averages the atoms' charges, and gives any maximum of the density on a bond between two like atoms of a non-metal or metalloid to those atoms.", "Electrons between the atoms, as in an electride, count as an atom's unless the density has a maximum there.", "The values leave out spin–orbit coupling.", "The remaining notes are on the crystal's structure and ground state.", "r²SCAN puts Cu's and Ag's filled d levels too high, so such a compound's gap is typically 0.6 to 1.1 eV too narrow, and can close."], "structure": {"cell": {"a": 5.371}, "sites": [["Cu", "3c", 0, 0.5, 0.5], ["Sb", "1a", 0, 0, 0], ["S", "4e", 0.2636, 0.2636, 0.2636]], "relaxed_in": "r²SCAN", "starting_structure": "a calculated one from the Alexandria database"}, "values": {"mean_charges_e": {"Cu": 0.56, "Sb": 1.42, "S": -0.77}, "mean_basin_volumes_Å3": {"Cu": 13.6, "Sb": 20.6, "S": 23.4}}, "ground_state": {"method": "r²SCAN", "program": "our DFT code", "energy_above_hull_meV_per_atom": 18, "magnetic_order": "none"}, "run_times": {"this_property": ["Our DFT code, r²SCAN single point with Bader charges (8 atoms, 9×9×9 k-mesh): 18 s on 4 vCPUs (AMD EPYC)."]}}